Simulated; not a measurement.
{"formula": "InP", "crystal": "InP", "space_group": "F-43m", "property": "how much a point defect lowers the lattice thermal conductivity", "of": {"defect": "Ta on In's site", "site": "4a (0, 0, 0)", "charge": 2, "unpaired_electrons": 0, "guest's_distance_from_that_site_in_r²SCAN_Å": 0.01, "masses_amu": {"Ta": 180.9, "In": 114.8}, "1e20_per_cm3_as_percent_of_the_atoms": 0.26}, "series": ["Defects on In's site in InP, at a charge of +2, as scatterers of heat", "Ta on In's site in InP, at each charge, as a scatterer of heat", "Ta on In's site in different crystals, at a charge of +2, as a scatterer of heat"], "method": {"programs": "VASP 6.6.1 for the forces, phono3py 4.13 for three-phonon scattering and the Boltzmann equation, FourPhonon 1.3 for four-phonon scattering, and our own scripts for the sum over the three lowest branches, isotope scattering (by Tamura's formula), relaxations, force constants and T-matrix", "steps": ["The defect's spin and starting structure were taken from a separate search of ours in VASP, among several structures. By that search's energies in r²SCAN+rVV10, set against HSE06's band edges, this is its stable charge for Fermi levels from 0 to 0.57 eV above the valence-band top, in a gap of 1.42 eV.", "It was relaxed in r²SCAN in supercells of 64 and 216 sites, and from r²SCAN's structure in HSE06 and in PBEsol in 64, each at that method's own lattice constants, in a uniform background charge. Since one k-point can distort a defect in the small supercell, r²SCAN relaxed it there with 4 symmetric ones, and the force that one alone then leaves was taken out of the other two methods' relaxations. Its distances and stretching constants are given for the large supercell in r²SCAN, and for the small one in the other two.", "In each of those, force constants were calculated for the guest and its first neighbours, and for any far-moved or spin-bearing atoms and their neighbours, by moves of ±0.02 Å, with symmetry used for equivalent atoms. In r²SCAN's small supercell that was done for the nearest 17 atoms, out to about the second neighbours, and every method takes the outer ones' part from there. HSE06 and PBEsol take the change from the small supercell to the large one from r²SCAN. Further out, to about 12 Å, the change in the force constants comes from the defect's strain and the pure crystal's third-order constants.", "Each phonon's rate of scattering is the T-matrix's, which holds to all orders for one defect in an endless crystal (after Mingo and others, 2010). It's averaged over the defect's orientations, multiplied by the concentration, and added to the phonon's other rates. A rate that is given for a frequency is a weighted mean over the phonons within about 12% of it, each scaled to it as the fourth power (or within about 20% and as the square, for the pure crystal's). So near a sharp resonance it can be far from the rate at that very frequency. Mass and bonds interfere, so their separate parts don't add up to the whole. A resonance here is a frequency at which one scattering channel's phase shift rises through an odd multiple of π/2, where that channel scatters as strongly as it can. It may be sharp or very broad, and is counted only if the shift goes on by at least 0.1π before it falls back. The shifts are found with the crystal's spectrum smoothed over about 0.2% of its highest frequency, so a resonance that needs a sharper feature of that spectrum, such as a flat band's edge, isn't counted. In 200 tests on coarser grids of frequencies and wavevectors, 96% gave the same result within 3%. In the others the lowest resonance moved by up to 60%, or was found on only one grid.", "The pure crystal was relaxed in each method, at 0 K and with no thermal expansion. HSE06's was relaxed in r²SCAN with the hybrid's change in the forces and stress added, as found in a supercell of 64 atoms.", "Its harmonic force constants come from moving each atom by ±0.02 Å, in r²SCAN in a supercell of 216 atoms. HSE06's and PBEsol's are those, plus the method's own difference from r²SCAN in 64 atoms. Each supercell has one k-point, away from Γ, and a cutoff of 420 eV. The host's In has its d shell in the PAW core. The dipoles' long-range part has VASP's Born charges in PBEsol, and the electronic permittivity in r²SCAN from our DFT code. It's multiplied by 1.01 in HSE06 and 0.87 in PBEsol, as fitted to their distant force constants.", "Its third- and fourth-order constants were fitted to the forces in small, randomly shaken supercells, in r²SCAN and in PBEsol. HSE06 has no fit of its own. It takes r²SCAN's, with the third order multiplied by 1.04, the ratio of the two methods' cubic forces in one shaken supercell.", "The conductivity is the lattice's alone, with three-phonon, four-phonon and natural isotope scattering, and is a mean over directions unless one is named. Relaxation times were summed over a mesh of 29,791 wavevectors, except in the three lowest branches, which our own script summed over 6,000 distinct ones that crowd towards Γ. There the three- and four-phonon rates are interpolated, with the three-phonon ones near Γ calculated on meshes two and four times as fine. For longer waves than were calculated, both are taken to fall as the square of the frequency. What the full solution of the Boltzmann equation adds to the relaxation times' result was taken from a mesh of 9,261 wavevectors, and the tunnelling between branches was added."], "known_error": "This method missed our pass mark against measurements at 300 K. For 11 impurities that give few free carriers, r²SCAN's added thermal resistivity is typically off by a factor of 1.6, either way, where the mark was 1.5. The worst three are off by 2.5 to 3, and the conductivity itself typically by 22%. Of 21 pairs of their samples that differ clearly, 15 are in the right order. A twelfth impurity gave no result. It's much worse for dopants that give free carriers. For five in Si, 3C-SiC and GaN, the measured added resistivity is typically four times r²SCAN's, and can be far more, probably because the carriers' own scattering is left out. So these values aren't those of a crystal with that many free carriers. The change in the force constants is cut off beyond the nearest atoms, in every method alike. Against r²SCAN's own forces for a frozen sound wave, on ten dopants, that put the bonds' part of the scattering off by about 10% in the middle of the acoustic band, and by a typical factor of 1.5 (2.7 at worst) at the lowest frequencies tested, either way. Against published calculations of 12 defects, r²SCAN's added resistivity is within 40% for nine. For three shallow dopants it's about two to four times smaller than theirs, which we haven't explained."}, "results": {"r²SCAN": {"mean_conductivity_at_300_K_without_free_carriers_W_per_m_K": {"pure": 63.4, "1e17 per cm³": 63.2, "1e18 per cm³": 61.5, "1e19 per cm³": 49.9, "1e20 per cm³": 24.8, "1e21 per cm³": 10.2}, "defects_per_cm3_that_lower_it_by": {"a tenth": 3.8e+18, "half": 5.2e+19}, "with_1e20_defects_per_cm3": {"fall_at_300_K_percent": 61, "added_thermal_resistivity_at_300_K_m_K_per_kW": 25, "conductivity_at_300_K_with_part_of_the_scattering_W_per_m_K": {"the change of mass alone": 34.9, "the change of the bonds alone": 26.6}, "other_conductivities_W_per_m_K": {"at 200 K": {"pure": 114, "with_defects": 34.2}, "at 400 K": {"pure": 41.8, "with_defects": 19.8}, "at 600 K": {"pure": 23.1, "with_defects": 14.0}, "with boundaries that limit free paths to 20 nm, at 300 K": {"pure": 5.05, "with_defects": 3.62}, "with boundaries that limit free paths to 100 nm, at 300 K": {"pure": 14.2, "with_defects": 7.67}, "with boundaries that limit free paths to 1000 nm, at 300 K": {"pure": 36.9, "with_defects": 14.7}}, "below_which_half_of_the_heat_is_carried_by_relaxation_times_at_300_K": {"frequency_THz": {"pure": 1.5}, "free_path_nm": {"pure": 620}}, "mean_scattering_rates_of_phonons_at_300_K_per_ns": {"0.5 THz": {"by_the_defects": 0.061, "by_their_mass_alone": 0.019, "by_their_bonds_alone": 0.044, "in_the_pure_crystal": 1.2}, "1 THz": {"by_the_defects": 1.8, "by_their_mass_alone": 0.55, "by_their_bonds_alone": 1.4, "in_the_pure_crystal": 5.0}, "1.5 THz": {"by_the_defects": 23, "by_their_mass_alone": 13, "by_their_bonds_alone": 20, "in_the_pure_crystal": 5.9}, "2 THz": {"by_the_defects": 48, "by_their_mass_alone": 20, "by_their_bonds_alone": 50, "in_the_pure_crystal": 20}}}, "lowest_resonance": "none up to 3.2 THz, below which over 90% of the pure crystal's heat is carried", "the_guest's_neighbours": [{"to": "4 P", "distance_Å": 2.41, "stretching_constant_eV_per_Å2": 9.8}], "In's_neighbours_in_the_pure_crystal": [{"to": "4 P", "distance_Å": 2.58, "stretching_constant_eV_per_Å2": 5.6}], "principal_stiffnesses_against_moving_that_atom_alone_eV_per_Å2": {"Ta": [18.2, 18.2, 18.2], "In in the pure crystal": [9.1, 9.1, 9.1]}}, "HSE06": {"mean_conductivity_at_300_K_without_free_carriers_W_per_m_K": {"pure": 70.2, "1e17 per cm³": 69.9, "1e18 per cm³": 67.6, "1e19 per cm³": 52.8, "1e20 per cm³": 25.0, "1e21 per cm³": 10.2}, "defects_per_cm3_that_lower_it_by": {"a tenth": 3e+18, "half": 4.1e+19}, "with_1e20_defects_per_cm3": {"fall_at_300_K_percent": 64, "added_thermal_resistivity_at_300_K_m_K_per_kW": 26, "conductivity_at_300_K_with_part_of_the_scattering_W_per_m_K": {"the change of mass alone": 38.1, "the change of the bonds alone": 27.1}, "other_conductivities_W_per_m_K": {"at 200 K": {"pure": 124, "with_defects": 34.4}, "at 400 K": {"pure": 46.4, "with_defects": 20.1}, "at 600 K": {"pure": 26.5, "with_defects": 14.5}, "with boundaries that limit free paths to 20 nm, at 300 K": {"pure": 5.17, "with_defects": 3.6}, "with boundaries that limit free paths to 100 nm, at 300 K": {"pure": 14.8, "with_defects": 7.51}, "with boundaries that limit free paths to 1000 nm, at 300 K": {"pure": 39.8, "with_defects": 14.3}}, "below_which_half_of_the_heat_is_carried_by_relaxation_times_at_300_K": {"frequency_THz": {"pure": 1.6}, "free_path_nm": {"pure": 690}}, "mean_scattering_rates_of_phonons_at_300_K_per_ns": {"0.5 THz": {"by_the_defects": 0.065, "by_their_mass_alone": 0.016, "by_their_bonds_alone": 0.049, "in_the_pure_crystal": 1.1}, "1 THz": {"by_the_defects": 1.8, "by_their_mass_alone": 0.45, "by_their_bonds_alone": 1.4, "in_the_pure_crystal": 4.9}, "1.5 THz": {"by_the_defects": 22, "by_their_mass_alone": 8.9, "by_their_bonds_alone": 17, "in_the_pure_crystal": 4.6}, "2 THz": {"by_the_defects": 51, "by_their_mass_alone": 24, "by_their_bonds_alone": 52, "in_the_pure_crystal": 17}}}, "lowest_resonance": "none up to 3.5 THz, below which over 90% of the pure crystal's heat is carried", "the_guest's_neighbours": [{"to": "4 P", "distance_Å": 2.41, "stretching_constant_eV_per_Å2": 9.7}], "In's_neighbours_in_the_pure_crystal": [{"to": "4 P", "distance_Å": 2.56, "stretching_constant_eV_per_Å2": 5.8}], "principal_stiffnesses_against_moving_that_atom_alone_eV_per_Å2": {"Ta": [18.3, 18.3, 18.3], "In in the pure crystal": [9.4, 9.4, 9.4]}}, "PBEsol": {"mean_conductivity_at_300_K_without_free_carriers_W_per_m_K": {"pure": 52.4, "1e17 per cm³": 52.3, "1e18 per cm³": 50.7, "1e19 per cm³": 40.6, "1e20 per cm³": 20.6, "1e21 per cm³": 8.76}, "defects_per_cm3_that_lower_it_by": {"a tenth": 3.4e+18, "half": 5.1e+19}, "with_1e20_defects_per_cm3": {"fall_at_300_K_percent": 61, "added_thermal_resistivity_at_300_K_m_K_per_kW": 29, "conductivity_at_300_K_with_part_of_the_scattering_W_per_m_K": {"the change of mass alone": 30.4, "the change of the bonds alone": 21.8}, "other_conductivities_W_per_m_K": {"at 200 K": {"pure": 97.6, "with_defects": 28.9}, "at 400 K": {"pure": 34.2, "with_defects": 16.4}, "at 600 K": {"pure": 18.5, "with_defects": 11.4}, "with boundaries that limit free paths to 20 nm, at 300 K": {"pure": 4.65, "with_defects": 3.23}, "with boundaries that limit free paths to 100 nm, at 300 K": {"pure": 12.4, "with_defects": 6.47}, "with boundaries that limit free paths to 1000 nm, at 300 K": {"pure": 30.6, "with_defects": 12.0}}, "below_which_half_of_the_heat_is_carried_by_relaxation_times_at_300_K": {"frequency_THz": {"pure": 1.4}, "free_path_nm": {"pure": 630}}, "mean_scattering_rates_of_phonons_at_300_K_per_ns": {"0.5 THz": {"by_the_defects": 0.1, "by_their_mass_alone": 0.022, "by_their_bonds_alone": 0.08, "in_the_pure_crystal": 1.5}, "1 THz": {"by_the_defects": 3.4, "by_their_mass_alone": 0.73, "by_their_bonds_alone": 2.9, "in_the_pure_crystal": 4.5}, "1.5 THz": {"by_the_defects": 46, "by_their_mass_alone": 19, "by_their_bonds_alone": 42, "in_the_pure_crystal": 9.6}, "2 THz": {"by_the_defects": 65, "by_their_mass_alone": 13, "by_their_bonds_alone": 67, "in_the_pure_crystal": 27}}}, "lowest_resonance": "none up to 2.9 THz, below which over 90% of the pure crystal's heat is carried", "the_guest's_neighbours": [{"to": "4 P", "distance_Å": 2.4, "stretching_constant_eV_per_Å2": 9.9}], "In's_neighbours_in_the_pure_crystal": [{"to": "4 P", "distance_Å": 2.57, "stretching_constant_eV_per_Å2": 5.6}], "principal_stiffnesses_against_moving_that_atom_alone_eV_per_Å2": {"Ta": [17.9, 17.9, 17.9], "In in the pure crystal": [8.9, 8.9, 8.9]}}}, "agreement": "At 300 K, 1e20 of these defects per cm³ lower the mean conductivity by 61% in r²SCAN, 64% in HSE06 and 61% in PBEsol. So the methods agree closely on the added resistivity, whose largest value is 1.20 times the smallest. Beside that of the In that it replaces, the guest's mean stiffness is 99% higher in r²SCAN, 96% higher in HSE06 and 102% higher in PBEsol. In every method the change of the bonds alone scatters more than that of mass. None of them has a resonance in the range that was searched.", "structure": {"host": {"cell_in_Å": {"r²SCAN": {"a": 5.947}, "HSE06": {"a": 5.922}, "PBEsol": {"a": 5.932}}, "sites_in_r²SCAN": [["In", "4a", 0.0, 0.0, 0.0], ["P", "4c", 0.25, 0.25, 0.25]], "starting_structure": "a measured one from the Crystallography Open Database"}, "the_guest's_place_in_r²SCAN_as_fractions_of_the_cell": [0.001, 0.001, 0.999], "nearby_atoms_in_r²SCAN_in_Å_from_the_guest_with_x_along_a_and_y_in_the_plane_of_a_and_b": [["Ta", 0.0, 0.0, 0.0], ["P", -1.39, -1.39, 1.39], ["P", 1.39, 1.39, 1.4], ["P", -1.4, 1.39, -1.39], ["P", 1.39, -1.4, -1.39], ["In", 2.98, 2.98, -0.04], ["In", -2.99, -0.05, -2.98], ["In", 0.04, 2.98, -2.98], ["In", 2.98, -0.05, 2.99], ["In", 2.98, -2.99, 0.05], ["In", -0.05, -2.99, -2.98], ["In", 2.98, 0.04, -2.98], ["In", -2.99, 2.98, 0.05], ["In", -0.05, 2.98, 2.99], ["In", -2.99, -2.99, -0.04], ["In", 0.04, -2.99, 2.99], ["In", -2.99, 0.04, 2.99]]}, "notes": {"on all the methods": ["These values are for this defect alone, spread at random, with no clusters or precipitates. The higher concentrations may be far more than the crystal can dissolve.", "A charged defect comes with free carriers or with other defects that balance its charge, and their own scattering is left out, as is any heat that carriers conduct. For a shallow dopant, the free carriers can scatter more than the dopant does.", "The charge's pull on the ions is included only within the supercell. In 16 tests in r²SCAN, carrying it on to 11 Å by Coulomb's law typically raised the added resistivity by about 10% (from −4 to +21%), so it's probably a little low here, unless other charges screen that pull. The rates at the lowest frequencies typically rose by half, and at most nearly threefold, while some others fell. In 56 more tests it moved the lowest resonance by over 10% in about a tenth, and at most by a factor of two.", "Spin–orbit coupling is left out.", "In r²SCAN, the added resistivity at 1e20 per cm³ changes by 1.8% without the finest mesh of wavevectors, by relaxation times, and by 13% if the second neighbours' own force constants come from the strain alone.", "In the small supercell, one k-point leaves a force of up to 0.10 eV/Å in r²SCAN on the structure that was relaxed with several. So the defect feels its periodic images strongly there, and the other methods' differences from r²SCAN are less sure.", "The pure crystal's own force constants and scattering rates were calculated once beforehand, in 161 core-hours, which the runs below leave out.", "VASP prints its BRMIX warning once in a charged cell's first, rough run, since that starts from neutral atoms' density. That one is harmless."]}, "run_times": ["r²SCAN relaxation in VASP, 2 runs (64 to 216 atoms): 420 to 1,233 s each on 32 vCPUs (AMD EPYC, Intel Xeon).", "r²SCAN relaxation in VASP (64 atoms): 52 s on 16 vCPUs (AMD EPYC).", "r²SCAN force constants in VASP (64 atoms): 626 s on 16 vCPUs (AMD EPYC).", "the change in the force constants, and the supercell's stability, 4 runs: 1 to 2 s each on 4 vCPUs (AMD EPYC).", "r²SCAN force constants in VASP, 2 runs (216 atoms): 1,804 to 2,637 s each on 32 vCPUs (AMD EPYC).", "the T-matrix, and the Boltzmann equation in phono3py, 3 runs: 294 to 304 s each on 16 vCPUs (AMD EPYC, Intel Xeon).", "the scattering's phase shifts, for any resonances, 3 runs: 81 to 92 s each on 16 vCPUs (AMD EPYC).", "HSE06 relaxation in VASP (64 atoms): 366 s on 16 vCPUs (AMD EPYC).", "HSE06 force constants in VASP (64 atoms): 1,637 s on 16 vCPUs (AMD EPYC).", "PBEsol relaxation in VASP (64 atoms): 107 s on 16 vCPUs (Intel Xeon).", "PBEsol force constants in VASP (64 atoms): 243 s on 16 vCPUs (AMD EPYC)."]}